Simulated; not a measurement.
{"formula": "Rb10Se4S", "space_group": "I4/m", "property": "refractive index and optical absorption", "method": {"name": "r²SCAN+rVV10 by independent particles, moved to HSE06's gap, without excitons, local fields, phonons or spin–orbit coupling", "program": "dft", "known_error": "In our tests on 54 crystals with direct gaps over 1.2 eV, it missed the refractive index measured below the gap by 3% on average, while Abbe numbers were about a quarter too high, and absorption near the edge was often only half the measured."}, "notes": ["The onsets share the error of HSE06's gap. In our tests on 150 semiconductors to which it gave 1 to 4 eV, HSE06 missed the measured gap by 0.3 eV on average, and was up to about 1 eV too narrow in ionic ones.", "The remaining notes are on the crystal's structure and ground state.", "The gap in r²SCAN+rVV10 is typically 20 to 30% too narrow, by our tests."], "values": {"refractive_index_at_long_wavelengths": 1.81, "electronic_permittivity": 3.28, "refractive_index_at_589_nm": 1.9, "birefringence_at_long_wavelengths": 0.0, "birefringence_at_589_nm": 0.0, "abbe_number": 11, "onset_of_direct_absorption_at_1_per_μm_eV": 3.11, "onset_above_band_gap_eV": 0.35, "onset_of_direct_absorption_at_10_per_μm_eV": 3.68, "direct_absorption_at_589_nm_per_μm": 0, "efficiency_of_an_ideal_solar_cell_0.5_μm_thick_by_direct_absorption_percent": 3.1}, "structure": {"cell": {"a": 12.529, "c": 7.926}, "sites": [["Rb", "4d", 0, 0.5, 0.25], ["Rb", "16i", 0.0984, 0.1965, 0.2452], ["Se", "8h", 0.2013, 0.3996, 0], ["S", "2a", 0, 0, 0]], "relaxed_in": "r²SCAN+rVV10", "starting_structure": "a calculated one from the Alexandria database"}, "ground_state": {"method": "r²SCAN+rVV10", "program": "dft", "energy_above_hull_meV_per_atom": 4, "magnetic_order": "none"}, "notes_on_the_results": {"notes": ["Every transition is moved up by 0.61 eV, which makes the least direct gap 2.80 eV, as in HSE06. The band gap in HSE06 is 2.77 eV, and without phonons nothing is absorbed between the two.", "The transition across r²SCAN+rVV10's least direct gap, at Γ, is weak: its Kane energy 2|p|²/m is 0.02 eV, as a mean over polarisations (0.03 across c and 0.00 along c). That is summed over the 4 transitions within about 0.03 eV of the lowest. The first transition at that point whose mean Kane energy is 1 eV or more lies 0.31 eV higher.", "Direct absorption that is under 1 per μm, but can still matter in a thick piece, begins at the least direct gap of 2.80 eV.", "Up to 10 eV, the mean ε₂, smoothed by 0.1 eV, has peaks of 5.4 at 4.5 eV, 7.2 at 6.0 eV and 3.8 at 8.9 eV.", "Sunlight (AM1.5G) offers 3.4 mA/cm² above the band gap of 2.77 eV, of which a film 500 nm thick on a mirror, with no reflection at its front, absorbs 1.4. With only the radiative loss of a perfect absorber with that gap, a film's efficiency would be 3.1%.", "Spin–orbit coupling, which is left out, narrows the band gap by 0.07 eV, and may move the onsets by as much. The Abbe number would be lower, with the edge so near to blue light."]}, "run_times": {"this_property": ["HSE06 single point with band energies (15 atoms, 3×3×3 k-mesh, bands at 5 k-points): 46 s on 16 vCPUs (Intel Xeon).", "r²SCAN+rVV10 single point with independent-particle optics (15 atoms, 32 k-points, 16-point k-mesh for the optics, 183 bands, k·p interpolation between the k-points): 2.5 min on 4 vCPUs (Intel Xeon).", "r²SCAN+rVV10 single point with independent-particle optics (15 atoms, 32 k-points, 1 k-point for the optics, 34 empty bands): 77 s on 4 vCPUs (Intel Xeon).", "Together these used 27 vCPU-minutes."]}}